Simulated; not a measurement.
{"formula": "Ba4SnBi", "space_group": "I4_1/amd", "property": "electric field gradients and quadrupole couplings", "method": {"name": "r²SCAN", "program": "dft", "known_error": "In our tests on 74 crystals, none a known magnet or with a U, 83 quadrupole couplings lay typically 10% from the measured ones, but small ones can be far off, and in four salts with nearly degenerate d orbitals Fe's Mössbauer splittings were mostly 1.6 to 3 times too large."}, "notes": ["The gradients are for atoms at rest. Vzz is the tensor's principal value of largest size. A coupling is the size of eQVzz/h, for the isotope's tabulated quadrupole moment Q (Stone, IAEA, INDC(NDS)-0833, 2021, and for Bi arXiv:2503.19488). The gradients are calculated with harder PAW data than usual, which can change the gradients at elements other than Bi by about a tenth.", "Spin–orbit coupling is left out, which can move the gradients at and beside Sn and Bi. In our tests it moved some heavy elements' by next to nothing, and Bi's in Bi₂Se₃ by over half.", "The gradients are those of the magnetic state, whose order, uneven filling of the orbitals or slight distortion can give a site a gradient or an asymmetry that the structure's symmetry forbids. Where it makes a site's atoms differ, the largest is given. An NQR line leaves out the hyperfine field of that order, which would split it."], "caution": "Some of these results are doubtful; see the notes after them.", "values": {"sites": {"Ba": {"Vzz_1e21_V_per_m2": -2.27, "asymmetry": 0.7, "isotope": "137Ba", "quadrupole_coupling_size_MHz": 13.0, "highest_NQR_line_MHz": 6.99}, "Sn": {"Vzz_1e21_V_per_m2": 0.3, "asymmetry": 0.0}, "Bi": {"Vzz_1e21_V_per_m2": -1.2, "asymmetry": 0.0, "Vzz_axis": "along c", "isotope": "209Bi", "quadrupole_coupling_size_MHz": 12.2, "highest_NQR_line_MHz": 2.04}}}, "structure": {"origin_choice": 2, "cell": {"a": 8.401, "c": 16.807}, "sites": [["Ba", "16f", 0.2441, 0, 0], ["Sn", "4a", 0, 0.75, 0.125], ["Bi", "4b", 0, 0.25, 0.375]], "relaxed_in": "r²SCAN", "starting_structure": "a calculated one from the Alexandria database"}, "ground_state": {"method": "r²SCAN", "program": "dft", "energy_above_hull_meV_per_atom": 31, "magnetic_order": "ferromagnetic"}, "notes_on_the_results": {"notes": ["By Löwdin's projections, Bi's p orbital along the axis of Vzz holds 1.34 electrons, and the two across it 1.34 each on average. These counts move charge from anions to cations, so they compare only between sites with like neighbours, and to about 0.03 electron. In our tests an imbalance of under 0.2 electron followed the gradient poorly.", "At Ba and Sn, a coarser mesh of k-points may change the gradient by up to a quarter, or by 0.04 × 10²¹ V/m² where it is small.", "The remaining notes are on the crystal's structure and ground state.", "DFT often gives a metal weak moments that the real one lacks, so this one's may not be real."]}, "run_times": {"this_property": ["r²SCAN single point with electric field gradients, 2 runs (12 atoms, spin-polarised, 800 eV cutoff): 61 s (147 k-points) and 2.7 min (392 k-points) on 16 vCPUs (AMD EPYC).", "r²SCAN single point (12 atoms, 147 k-points, spin-polarised): 36 s on 16 vCPUs (AMD EPYC).", "Together these used 70 vCPU-minutes."]}}